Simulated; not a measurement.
{"material": "amorphous Ge₃₁Te₆₉", "nominal_atomic_percent": {"Ge": 31.0, "Te": 69.0}, "how_its_cells_were_made": "A learned potential (a NEP) cooled 6 melts of about 100 atoms (starting temperature 1200 K) at 0.7 to 2.1 K/ps, under 0.3 GPa, and another, PET-MAD, annealed them. VASP, in r²SCAN+rVV10 without spin, then relaxed each glass's atoms and volume at 0 K. The melts were cooled under a load, which was chosen to bring six trial glasses near their measured densities. So fast a quench leaves more disorder than a real glass has, and the composition may really crystallise or unmix.", "cell": "Number 2 of 6. One cell's values scatter about the glass's.", "atoms_in_the_cell": {"Ge": 31, "Te": 69}, "structure": {"method": "A learned potential's quench, last relaxed in r²SCAN+rVV10 by our DFT code.", "cubic_cell_side_angstrom": 14.928, "positions_angstrom": {"Ge": [[1.71, 4.73, 7.6], [14.25, 7.54, 2.56], [8.74, 8.16, 2.68], [5.82, 13.82, 8.41], [3.74, 10.96, 0.19], [1.84, 3.78, 3.13], [8.1, 3.98, 5.72], [5.45, 3.86, 0.99], [6.29, 9.78, 4.16], [0.32, 1.61, 5.74], [14.05, 1.44, 9.52], [13.91, 11.41, 5.82], [12.57, 13.94, 12.42], [8.92, 2.99, 0.22], [1.11, 6.72, 10.81], [5.39, 13.3, 11.9], [6.49, 9.35, 8.51], [10.76, 2.46, 9.96], [12.14, 13.92, 8.59], [2.72, 4.73, 13.13], [10.48, 13.55, 0.47], [13.7, 5.57, 1.13], [2.01, 14.42, 0.3], [0.71, 12.76, 7.09], [13.23, 10.12, 8.67], [11.79, 1.22, 13.37], [11.44, 1.64, 6.35], [1.28, 7.92, 14.02], [4.38, 9.06, 11.86], [5.63, 4.79, 8.07], [2.61, 12.2, 3.49]], "Te": [[14.81, 5.72, 13.7], [10.77, 8.97, 1.21], [6.09, 12.38, 4.48], [0.08, 1.22, 14.03], [9.39, 12.29, 2.46], [0.21, 9.47, 0.95], [13.55, 6.4, 9.74], [1.17, 0.31, 7.97], [3.61, 13.03, 9.92], [4.26, 8.72, 5.36], [3.16, 12.47, 6.05], [14.58, 9.01, 6.75], [3.05, 3.05, 0.39], [14.3, 3.24, 2.12], [3.85, 4.13, 6.27], [12.28, 3.59, 7.94], [2.23, 1.13, 3.96], [8.97, 4.57, 9.94], [1.68, 12.18, 13.82], [6.75, 7.82, 10.92], [4.3, 5.53, 10.24], [7.15, 11.99, 7.11], [8.44, 13.86, 13.75], [11.13, 5.19, 0.66], [0.44, 13.65, 2.93], [9.91, 5.48, 7.31], [7.11, 2.63, 8.43], [0.09, 4.44, 5.46], [10.51, 6.21, 13.14], [7.41, 14.17, 10.42], [4.39, 0.26, 13.48], [5.81, 11.06, 13.24], [11.38, 5.65, 4.4], [9.08, 1.48, 12.81], [12.09, 8.61, 10.44], [8.32, 5.52, 3.18], [0.09, 11.85, 9.52], [3.99, 10.29, 9.29], [2.72, 9.52, 3.14], [4.51, 13.07, 1.8], [1.03, 9.23, 11.78], [12.48, 3.34, 12.0], [13.14, 0.07, 5.12], [8.72, 9.29, 5.06], [12.58, 12.32, 14.47], [11.1, 12.67, 10.73], [9.15, 8.63, 13.86], [6.68, 1.02, 3.97], [12.2, 8.45, 3.93], [13.55, 11.44, 3.26], [6.95, 4.96, 14.05], [9.2, 14.68, 3.88], [9.82, 0.14, 7.72], [5.18, 0.91, 6.94], [11.24, 1.07, 1.06], [6.74, 1.53, 1.15], [6.57, 9.12, 1.63], [2.36, 7.19, 8.39], [3.24, 1.33, 11.17], [7.14, 6.61, 6.92], [11.6, 11.61, 7.16], [5.32, 3.53, 12.1], [1.07, 3.44, 9.84], [0.1, 14.69, 11.63], [8.25, 10.12, 10.36], [10.34, 2.82, 4.33], [5.51, 5.31, 3.11], [1.23, 6.86, 4.18], [3.74, 7.03, 14.33]]}}, "density": {"method": "The volume that VASP's r²SCAN+rVV10 gave after the learned potential's quench.", "known_error": "It was about 4% under the measured density in 32 chalcogenide glasses and films.", "g_per_cm3": 5.52}, "thermal_conductivity": {"method": "Calculated by the harmonic theory of Allen and Feldman, in r²SCAN+rVV10 without spin, by our plane-wave PAW DFT code. That relaxed the cell's atoms again at its volume, to 0.003 eV/Å, and found its force constants by perturbation theory, at 300 eV and Γ. They were interpolated to 4×4×4 wavevectors. The long-ranged forces of the Born charges are left out in this cell, where the filled and empty levels at that k-point, which may be a defect's, lie within 0.5 eV, and the levels there are smeared by 0.05 eV. A mode's diffusivity sums its couplings to the others by the heat flux, and we gave that sum's delta function a Gaussian's standard deviation of 0.28 meV, which is four spacings of the lower half of the modes. The modes have Bose–Einstein statistics, and the structure is frozen at every temperature. Anharmonicity, the long free paths of sound waves, any electrons' heat and a film's interfaces are left out.", "known_error": "It usually reads low, and it failed its check on changes. For about 35 chalcogenide glasses and films at room temperature, it gave a median of about 0.75 of the measured value, and 0.6 to 1.15 for eight in ten. Most bulk selenides read about 0.7, as did Ge₂Sb₂Te₅, the best-measured film, while one laboratory's films and two Te-rich glasses mostly read high. It followed the changes among bulk Ge–Ga–Se glasses, but among like tellurides it did worse than assuming none. Other temperatures are unchecked, and many such glasses soften or crystallise below 600 K.", "at_300_k_w_per_m_k": 0.13, "along_x_y_and_z_at_300_k_w_per_m_k": [0.122, 0.131, 0.136], "by_temperature_w_per_m_k": {"100 K": 0.123, "150 K": 0.127, "200 K": 0.129, "250 K": 0.129, "300 K": 0.13, "400 K": 0.13, "500 K": 0.13, "600 K": 0.13}}, "notes_on_the_results": {"remarks": ["1 of the 6 melts showed Bragg peaks at first, and ended amorphous only when cooled again, faster."]}, "run_times": ["r²SCAN+rVV10 relaxation, perturbation theory and Allen–Feldman sums in our DFT code (100 atoms): 3,117 s on 16 vCPUs (AMD EPYC)."]}